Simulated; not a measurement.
{"formula": "SrMoF6", "space_group": "R-3", "property": "band gap and magnetic moments under pressure", "method": {"name": "r²SCAN+U (U = 2.7 eV on Mo), from cells of slightly less and more volume with the shape and atoms relaxed, at 0 K", "program": "dft", "known_error": "In our tests of r²SCAN on nine mostly stiff crystals without moments, the gap's dE/d ln V was on average 1.0 eV from the measured one and its dE/dP 7 meV per GPa, though a soft crystal's error per GPa can be many times that, and those tests say nothing of a magnet's slopes."}, "notes": ["The remaining notes are on the crystal's structure and ground state.", "The gap in r²SCAN+U may be too narrow, but a U on Mo or W can also open a gap in a crystal that is really a metal.", "r²SCAN+U can choose the wrong magnetic order, or give one to a crystal that really has none."], "caution": "Some of these results are doubtful; see the notes after them.", "values": {"gap_slope_with_pressure_meV_per_GPa": 43.2, "gap_slope_with_log_volume_eV": -0.17, "least_direct_gap_slope_with_log_volume_eV": -0.16, "log_moment_slope_with_log_volume": -0.01, "hydrostatic_bulk_modulus_GPa": 3.8}, "structure": {"cell": {"a": 5.499, "c": 15.843}, "sites": [["Sr", "3a", 0, 0, 0], ["Mo", "3b", 0, 0, 0.5], ["F", "18f", 0.043, 0.3871, 0.2415]], "relaxed_in": "r²SCAN+U (U = 2.7 eV on Mo)", "starting_structure": "a guess, made by putting other elements into another crystal's structure, and relaxing or resizing it with learned potentials"}, "ground_state": {"method": "r²SCAN+U", "program": "dft", "energy_above_hull_meV_per_atom": 14, "band_gap_eV": 1.92, "magnetic_order": "ferromagnetic", "kind_of_order_is_decided_in_this_method": false}, "notes_on_the_results": {"notes": ["With 2% less and more volume (steps of 0.02 in ln V), and the shape and atoms relaxed, in the same magnetic order, the pressure changes by +0.10 and −0.06 GPa, which is a bulk modulus of 3.8 GPa. Each 1% of volume changes a by 0.59% and c by −0.17%.", "The r²SCAN+U gap changes by +4 meV when squeezed and by −3 meV when stretched, so dE/d ln V is −0.17 eV and dE/dP is 43.2 meV per GPa.", "The least direct gap changes by +4 meV when squeezed and by −3 meV when stretched, so its dE/d ln V is −0.16 eV and its dE/dP is 42.7 meV per GPa.", "The integral of the spin density's size, which is 0.26 μB per atom, changes by +0.01% when squeezed and by −0.01% when stretched, so d ln m/d ln V is −0.01. The net moment doesn't change.", "Its elastic constants didn't settle whether the structure is mechanically stable, and these results are for it with its symmetry kept.", "A slope of under 1 eV in the volume is within the method's error, so even its sign is unsure.", "The remaining notes are on the crystal's structure and ground state.", "The crystal lies 14 meV per atom above another structure of this formula, one built by analogy with a form of SrCrF₆, in space group P-1.", "The magnetic order is undecided, since the lowest states are too close to rank with confidence.", "The gap depends on the order: in r²SCAN+U and on the same k-points, another state, with opposed spins and no net moment, has a gap that is 0.08 eV wider."]}, "run_times": {"this_property": ["r²SCAN+U relaxation in a fixed cell, 7 runs (8 atoms, 320 k-points, spin-polarised): from 11 s (1 step) to 19 s (4 steps) on 16 vCPUs (AMD EPYC), summing to 1.7 min.", "r²SCAN+U single point with band energies, 3 runs (8 atoms, 320 k-points, bands at 55 k-points, spin-polarised): 9 to 13 s each on 16 vCPUs (AMD EPYC), summing to 32 s.", "Together these used 36 vCPU-minutes."]}}